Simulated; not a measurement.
{"formula": "RbGeH2", "space_group": "C2", "property": "effective masses", "method": {"name": "r²SCAN+rVV10 without spin–orbit coupling or phonons, as the bare bands' conductivity masses, averaged over each edge's carriers at 300 K", "program": "The DFT code and BoltzTraP2 26.3.1", "known_error": "In our tests against HSE06 with spin–orbit coupling, r²SCAN's mean masses were 8% off for the electrons of 12 semiconductors and 13% off for the holes of nine, which were mostly too light."}, "notes": ["A carrier's mass is the harmonic mean over directions.", "The distance to the next band is the least at one k-point, among the states within 0.1 eV of the edge.", "Coordinates of k are in the reciprocal axes of the conventional cell.", "The remaining notes are on the crystal's structure and ground state.", "The gap in r²SCAN+rVV10 is typically 20 to 30% too narrow, by our tests."], "structure": {"cell": {"a": 11.69, "b": 5.355, "c": 8.055, "beta": 131.05}, "sites": [["Rb", "4c", 0.2415, 0, 0.2436], ["Ge", "4c", -0.005, 0.4795, 0.8376], ["H", "4c", 0.013, 0.7692, 0.8089], ["H", "4c", 0.186, 0.4973, 0.3409]], "relaxed_in": "r²SCAN+rVV10", "starting_structure": "a calculated one from the Alexandria database"}, "values": {"electron_mass_mₑ": 0.43, "electron_masses_by_direction_mₑ": {"at 2° from c": 0.34, "along b": 0.45, "at 2° from the normal to the bc plane": 0.57}, "electron_density_of_states_mass_mₑ": 0.68, "effective_density_of_conduction_states_at_300_K_per_cm3": 1.4e+19, "conduction_bottom_at": "near k = (0.29, 0, −0.44)", "distance_to_the_next_conduction_band_eV": 0.68, "hole_mass_mₑ": 2.6, "hole_masses_by_direction_mₑ": {"at 8° from c": 1.1, "at 8° from the normal to the bc plane": 7.4, "along b": 7.5}, "hole_density_of_states_mass_mₑ": 3.2, "effective_density_of_valence_states_at_300_K_per_cm3": 1.4e+20, "valence_top_at": "zone-boundary point k = (1, 0, −0.5)", "distance_to_the_next_valence_band_eV": 0.68}, "ground_state": {"method": "r²SCAN+rVV10", "program": "dft", "energy_above_hull_meV_per_atom": 23, "magnetic_order": "none"}, "run_times": {"this_property": ["r²SCAN+rVV10 single point with band energies, 2 runs (8 atoms, 45 k-points): 5 s (bands at 1 k-point) and 20 s (bands at 82 k-points) on 4 vCPUs (AMD EPYC).", "r²SCAN+rVV10 single point with band energies, 4 runs (8 atoms, 45 k-points): from 7 s (bands at 320 k-points) to 14 s (bands at 279 k-points) on 16 vCPUs, summing to 42 s.", "BoltzTraP2, band interpolation and Boltzmann transport (8 atoms, 2 bands, 584 irreducible k-points): 4 s on 4 vCPUs (AMD EPYC).", "Together these used 13 vCPU-minutes."]}}